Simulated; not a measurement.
{"formula": "SrCuF6", "space_group": "R-3m", "property": "electric field gradients and quadrupole couplings", "method": {"name": "r²SCAN", "program": "dft", "known_error": "In our tests on 74 crystals, none a known magnet or with a U, 83 quadrupole couplings lay typically 10% from the measured ones, but small ones can be far off, and in four salts with nearly degenerate d orbitals Fe's Mössbauer splittings were mostly 1.6 to 3 times too large."}, "notes": ["The gradients are for atoms at rest. Vzz is the tensor's principal value of largest size. A coupling is the size of eQVzz/h, for the isotope's tabulated quadrupole moment Q (Stone, IAEA, INDC(NDS)-0833, 2021).", "The gradients are those of the magnetic state, whose order, uneven filling of the orbitals or slight distortion can give a site a gradient or an asymmetry that the structure's symmetry forbids. Where it makes a site's atoms differ, the largest is given. An NQR line leaves out the hyperfine field of that order, which would split it.", "The remaining notes are on the crystal's structure and ground state.", "Without a U, r²SCAN can turn an insulating oxide or halide with moments into a metal.", "r²SCAN can give a metal moments that are too large, or that the real one lacks, and can choose the wrong order."], "caution": "Some of these results are doubtful; see the notes after them.", "values": {"sites": {"Sr": {"Vzz_1e21_V_per_m2": -2.05, "asymmetry": 0.0, "isotope": "87Sr", "quadrupole_coupling_size_MHz": 15.1, "highest_NQR_line_MHz": 2.52}, "Cu": {"Vzz_1e21_V_per_m2": 0.25, "asymmetry": 0.0, "Vzz_axis": "along c", "isotope": "63Cu", "quadrupole_coupling_size_MHz": 1.32, "highest_NQR_line_MHz": 0.659}, "F": {"Vzz_1e21_V_per_m2": 22.0, "asymmetry": 0.23}}}, "structure": {"cell": {"a": 7.161, "c": 6.619}, "sites": [["Sr", "3a", 0, 0, 0], ["Cu", "3b", 0, 0, 0.5], ["F", "18h", 0.1162, 0.8838, 0.6681]], "relaxed_in": "r²SCAN", "starting_structure": "a calculated one from the Alexandria database"}, "ground_state": {"method": "r²SCAN", "program": "dft", "energy_above_hull_meV_per_atom": 0, "magnetic_order": "ferromagnetic", "kind_of_order_is_decided_in_this_method": false}, "notes_on_the_results": {"notes": ["By Löwdin's projections, Cu's d orbitals hold 8.72 electrons, and dxy + dx²−y² − (dxz + dyz)/2 − dz² is +0.03, with z along the axis of Vzz. These counts move charge from anions to cations, so they compare only between sites with like neighbours, and to about 0.03 electron. A positive imbalance makes Vzz more positive, but uneven p orbitals, which aren't counted, often outweigh it.", "At Sr and F, a coarser mesh of k-points may change the gradient by up to a quarter, or by 0.04 × 10²¹ V/m² where it is small.", "The remaining notes are on the crystal's structure and ground state.", "The magnetic order is undecided, since the lowest states are too close to rank with confidence.", "The Cu ions lie on a symmetry axis and, by a rough count from the net moment, may have their d level partly filled. Uniform strains that split it led to no clearly lower state, but no run started from a Jahn–Teller distortion that alternates from ion to ion. So r²SCAN could have missed a gap that needs such a distortion, or an order of the orbitals or charges."]}, "run_times": {"this_property": ["r²SCAN single point with electric field gradients, 2 runs (8 atoms, spin-polarised): 31 s (2,250 k-points) and 63 s (4,320 k-points) on 16 vCPUs (AMD EPYC).", "r²SCAN single point (8 atoms, 1,024 k-points, spin-polarised): 23 s on 16 vCPUs (AMD EPYC).", "Together these used 31 vCPU-minutes."]}}